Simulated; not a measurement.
{"formula": "Y2Co2Cu", "space_group": "Immm", "property": "electric field gradients and quadrupole couplings", "method": {"name": "r²SCAN", "program": "dft", "known_error": "In our tests on 74 crystals, none a known magnet or with a U, 83 quadrupole couplings lay typically 10% from the measured ones, but small ones can be far off, and in four salts with nearly degenerate d orbitals Fe's Mössbauer splittings were mostly 1.6 to 3 times too large."}, "notes": ["The gradients are for atoms at rest. Vzz is the tensor's principal value of largest size. A coupling is the size of eQVzz/h, for the isotope's tabulated quadrupole moment Q (Stone, IAEA, INDC(NDS)-0833, 2021).", "The gradients are those of the magnetic state, whose order, uneven filling of the orbitals or slight distortion can give a site a gradient or an asymmetry that the structure's symmetry forbids. Where it makes a site's atoms differ, the largest is given. An NQR line leaves out the hyperfine field of that order, which would split it.", "The remaining notes are on the crystal's structure and ground state.", "r²SCAN puts the magnetic metals Cr, Fe and Co too low in energy beside many of their compounds, so one that has been made can seem unstable, most of all where that element is among its competing phases.", "r²SCAN can give a metal moments that are too large, or that the real one lacks, and can choose the wrong order."], "caution": "Some of these results are doubtful; see the notes after them.", "values": {"sites": {"Y": {"Vzz_1e21_V_per_m2": 6.14, "asymmetry": 0.72}, "Co": {"Vzz_1e21_V_per_m2": -3.3, "asymmetry": 0.41, "isotope": "59Co", "quadrupole_coupling_size_MHz": 33.5, "highest_NQR_line_MHz": 7.06}, "Cu": {"Vzz_1e21_V_per_m2": -5.92, "asymmetry": 0.21, "Vzz_axis": "along a", "isotope": "63Cu", "quadrupole_coupling_size_MHz": 31.5, "highest_NQR_line_MHz": 15.9}}}, "structure": {"cell": {"a": 4.381, "b": 4.801, "c": 8.573}, "sites": [["Y", "4i", 0, 0, 0.3078], ["Co", "4g", 0, 0.2546, 0], ["Cu", "2b", 0, 0.5, 0.5]], "relaxed_in": "r²SCAN", "starting_structure": "a calculated one from the Alexandria database"}, "ground_state": {"method": "r²SCAN", "program": "dft", "energy_above_hull_meV_per_atom": 64, "magnetic_order": "antiferromagnetic"}, "notes_on_the_results": {"notes": ["By Löwdin's projections, Cu's d orbitals hold 9.70 electrons, and dxy + dx²−y² − (dxz + dyz)/2 − dz² is +0.02, with z along the axis of Vzz. These counts move charge from anions to cations, so they compare only between sites with like neighbours, and to about 0.03 electron. A positive imbalance makes Vzz more positive, but uneven p orbitals, which aren't counted, often outweigh it.", "At Y and Co, a coarser mesh of k-points may change the gradient by up to a quarter, or by 0.04 × 10²¹ V/m² where it is small."]}, "run_times": {"this_property": ["r²SCAN single point with electric field gradients, 2 runs (10 atoms, spin-polarised): 42 s (1,056 k-points) and 70 s (2,184 k-points) on 16 vCPUs (AMD EPYC).", "r²SCAN single point (10 atoms, 512 k-points, spin-polarised): 26 s on 16 vCPUs (AMD EPYC).", "Together these used 37 vCPU-minutes."]}}